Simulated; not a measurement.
{"formula": "Eu", "space_group": "P6_3/mmc", "property": "electric field gradients and quadrupole couplings", "method": {"name": "r²SCAN", "program": "dft", "known_error": "In our tests on 74 crystals, none a known magnet or with a U, 83 quadrupole couplings lay typically 10% from the measured ones, but small ones can be far off, and in four salts with nearly degenerate d orbitals Fe's Mössbauer splittings were mostly 1.6 to 3 times too large."}, "notes": ["The gradients are for atoms at rest. Vzz is the tensor's principal value of largest size. A coupling is the size of eQVzz/h, for the isotope's tabulated quadrupole moment Q (Stone, IAEA, INDC(NDS)-0833, 2021).", "Spin–orbit coupling is left out, which can move the gradients at and beside Eu. In our tests it moved some heavy elements' by next to nothing, and Bi's in Bi₂Se₃ by over half.", "We haven't compared a gradient at Eu with measurement, so the known error doesn't cover it.", "The gradients are those of the magnetic state, whose order, uneven filling of the orbitals or slight distortion can give a site a gradient or an asymmetry that the structure's symmetry forbids. Where it makes a site's atoms differ, the largest is given. An NQR line leaves out the hyperfine field of that order, which would split it.", "The remaining notes are on the crystal's structure and ground state.", "r²SCAN puts Eu's filled 4f levels too high, which narrows the gap of a compound of divalent Eu or closes it, and its volume can be 5% too small.", "r²SCAN can choose the wrong magnetic order in a metal."], "caution": "The crystal's structure or ground state is in some doubt; see the notes after the results.", "structure": {"cell": {"a": 3.942, "c": 6.344}, "sites": [["Eu", "2c", "1/3", "2/3", 0.25]], "relaxed_in": "r²SCAN", "starting_structure": "a calculated one from the Materials Project"}, "values": {"sites": {"Eu": {"Vzz_1e21_V_per_m2": 1.88, "asymmetry": 0.0, "Vzz_axis": "along c", "isotope": "151Eu", "quadrupole_coupling_size_MHz": 41.1, "highest_NQR_line_MHz": 12.3}}}, "ground_state": {"method": "r²SCAN", "program": "dft", "energy_above_hull_meV_per_atom": 7, "magnetic_order": "antiferromagnetic"}, "notes_on_the_results": {"notes": ["The remaining notes are on the crystal's structure and ground state.", "In its magnetic order, a distortion shifts atoms by up to 0.08 Å, which is averaged out in the structure that is given.", "r²SCAN puts another form of this element lower, and its energy above the hull is measured from that."]}, "run_times": {"this_property": ["r²SCAN single point with electric field gradients, 2 runs (4 atoms, spin-polarised): 40 s (3,024 k-points) and 70 s (7,056 k-points) on 16 vCPUs (AMD EPYC)."]}}